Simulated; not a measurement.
{"formula": "Pa2FePt3Si4", "space_group": "P-4m2", "property": "orbital make-up of the electronic states", "method": {"name": "r²SCAN, with Löwdin's projections of the states", "program": "our DFT code", "known_error": "In our tests on 61 crystals, our DFT code and VASP agreed within 0.05 eV on a centre and 1 point on a share nine times in ten, but another choice of orbitals often changes a share by 10 to 60% of itself, and typically moves a centre by 0.1 eV, or by 0.3 for an early metal's d and 0.7 for a metal's p."}, "notes": ["Our DFT code projects the states on free atoms' orbitals, made orthogonal by Löwdin's method, and our own script averages over energy, so counts and shares are approximate.", "A shell's centre is the mean energy of the middle 80% of its filled states, over all its element's atoms, and its marks are the means around their 10% and 90% points. Its count includes its share of the bonds, so a formally empty shell has one too.", "Energies are from the Fermi level, and states are counted down to −12 eV, or −17 for Pa 6d and Si 3p. A shell may have gaps between its marks, so its centre is a mean and needn't be a level. Weight in a distant band can pull a mark far out, and the centre too.", "In reality the 5f states of Pa are much changed by spin–orbit coupling and by correlation, which are left out, so their figures are only a rough guide.", "Densities of states are of both spins, and are converged to about 5%, except beside narrow peaks and in dips. Those at the Fermi level are averaged over about 0.1 eV, so beside a steep edge they take in its tail.", "The rest of the states lies in shells that aren't named, such as most elements' outer s, or in no orbital, as between the atoms. Most metals' empty p shells aren't projected on, so their neighbours' counts and shares take in part of that weight.", "The d shell of Pa is wide enough to take in part of the neighbours' states, so its weight in the filled states and at the Fermi level can be too high.", "These states are calculated without spin–orbit coupling, which would split Pt 5d.", "The remaining notes are on the crystal's structure and ground state.", "Few compounds of Pa have been made, so a missing competing phase is likelier than usual.", "DFT can miss strong correlation in the 5f bands of protactinium, so the real states at the Fermi level may be quite different.", "r²SCAN can give a metal moments that are too large, or that the real one lacks, and can choose the wrong order."], "values": {"filled_shells": {"Pa 6d": {"electrons_per_atom": 3.2, "centre_eV": -3.35, "lower_mark_eV": -8.7, "upper_mark_eV": -0.6}, "Pa 5f": {"electrons_per_atom": 1.7, "centre_eV": -1.31, "lower_mark_eV": -4.7, "upper_mark_eV": -0.2}, "Fe 3d": {"electrons_per_atom": 6.9, "centre_eV": -1.91, "lower_mark_eV": -3.8, "upper_mark_eV": -0.5}, "Pt 5d": {"electrons_per_atom": 8.8, "centre_eV": -5.03, "lower_mark_eV": -7.1, "upper_mark_eV": -2.7}, "Si 3p": {"electrons_per_atom": 2.8, "centre_eV": -4.22, "lower_mark_eV": -7.6, "upper_mark_eV": -1.1}}, "states_at_the_fermi_level_per_eV_per_atom": 0.35, "mean_states_per_eV_per_atom_in_ranges_from_the_fermi_level": {"−1.5 to 0 eV": 0.71, "−0.3 to 0 eV": 0.43, "0 to 0.3 eV": 0.32, "0 to 1.5 eV": 1.84}, "shares_at_the_fermi_level_percent": {"Pa 5f": 48, "Si 3p": 14, "Pa 6d": 12, "Fe 3d": 12, "Pt 5d": 8, "the rest": 7}, "states_at_the_fermi_level_per_eV_per_atom_of_its_element": {"Pa 6d": 0.21, "Pa 5f": 0.83, "Fe 3d": 0.41, "Pt 5d": 0.097, "Si 3p": 0.12}}, "structure": {"cell": {"a": 4.164, "c": 9.665}, "sites": [["Pa", "2g", 0, 0.5, 0.2392], ["Fe", "1a", 0, 0, 0], ["Pt", "1b", 0.5, 0.5, 0], ["Pt", "2g", 0, 0.5, 0.6252], ["Si", "1c", 0.5, 0.5, 0.5], ["Si", "1d", 0, 0, 0.5], ["Si", "2g", 0, 0.5, 0.8734]], "relaxed_in": "r²SCAN", "starting_structure": "a calculated one from the Alexandria database"}, "ground_state": {"method": "r²SCAN", "program": "our DFT code", "energy_above_hull_meV_per_atom": 0, "magnetic_order": "antiferromagnetic"}, "notes_on_the_results": {"notes": ["Within 1.5 eV of the Fermi level the density of states, per eV and atom and averaged over about 0.1 eV, is highest (4.63) at +0.70 eV. It stays above half of that from +0.58 to +1.08 eV. Within 1.5 eV of the Fermi level it is lowest (0.27) at +0.25 eV."]}, "run_times": {"this_property": ["Our DFT code, r²SCAN single point with density of states (20 atoms, 7×7×7 k-mesh, 12×12×12 k-mesh for the density of states, spin-polarised): 2.8 min on 16 vCPUs (AMD EPYC)."]}}